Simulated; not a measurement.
{"formula": "Cs2Li2USe4", "space_group": "C2/m", "property": "refractive index and optical absorption", "method": {"name": "r²SCAN+rVV10 by independent particles, moved to HSE06's gap, without excitons, local fields, phonons or spin–orbit coupling", "program": "dft", "known_error": "We have no test on magnets, and in our tests on 54 other crystals with direct gaps over 1.2 eV, it missed the refractive index measured below the gap by 3% on average."}, "notes": ["Spin–orbit coupling, which is left out, splits a partly filled f shell, and may change the gap and this spectrum markedly.", "The onsets share the error of HSE06's gap. We have no test on such magnets, and in our tests on four magnetic dioxides of actinides HSE06 missed the measured gap by 0.3 eV on average.", "The remaining notes are on the crystal's structure and ground state.", "A partly filled 5f shell has several states in r²SCAN, and a calculation can end in one that is up to 0.1 eV per atom above the lowest, with another gap and another ranking of the magnetic orders.", "The ground state's moments on uranium are the spins alone, without the orbital moments that spin–orbit coupling brings. The real moments on uranium, and their order, may be quite different, or they may vanish.", "r²SCAN puts the filled 5f levels of uranium too high and the empty ones too low, so the real gap may be much wider than r²SCAN's.", "With spin–orbit coupling a gap in r²SCAN+rVV10 is usually too narrow, so it needn't be nearer the real one than the gap without.", "r²SCAN+rVV10 can choose the wrong magnetic order, or give one to a crystal that really has none."], "caution": "Some of these results are doubtful; see the notes after them.", "values": {"refractive_index_at_long_wavelengths": 2.1, "electronic_permittivity": 4.42, "refractive_index_at_589_nm": 2.19, "refractive_index_at_589_nm_by_polarisation": {"at 4° from c": 2.11, "nearly perpendicular to the bc plane": 2.22, "along b": 2.23}, "birefringence_at_long_wavelengths": 0.089, "birefringence_at_589_nm": 0.117, "abbe_number": 16, "onset_of_direct_absorption_at_1_per_μm_eV": 2.84, "onset_above_band_gap_eV": 0.13, "onset_of_direct_absorption_at_10_per_μm_eV": 3.72, "direct_absorption_at_589_nm_per_μm": 0, "efficiency_of_an_ideal_solar_cell_0.5_μm_thick_by_direct_absorption_percent": 3.7}, "structure": {"cell": {"a": 15.609, "b": 4.325, "c": 8.19, "beta": 108.76}, "sites": [["Cs", "4i", 0.1387, 0, 0.5627], ["Li", "4i", 0.3198, 0, 0.015], ["U", "2a", 0, 0, 0], ["Se", "4i", 0.1901, 0, 0.1521], ["Se", "4i", 0.483, 0, 0.2217]], "relaxed_in": "r²SCAN+rVV10", "starting_structure": "a calculated one from the Alexandria database"}, "ground_state": {"method": "r²SCAN+rVV10", "program": "dft", "energy_above_hull_meV_per_atom": 0, "magnetic_order": "antiferromagnetic"}, "notes_on_the_results": {"notes": ["Every transition is moved up by 1.75 eV, which makes the least direct gap 2.75 eV, as in HSE06. The band gap in HSE06 is 2.71 eV, and without phonons nothing is absorbed between the two.", "The transition across r²SCAN+rVV10's least direct gap is forbidden or nearly so: its Kane energy 2|p|²/m is under 0.01 eV. The first transition at that point whose mean Kane energy is 1 eV or more lies 2.29 eV higher.", "Some polarisation reaches 1 per μm at 2.79 eV, but from 3.13 to 3.53 eV none does, and only at 3.66 eV do they all. The first polarisation lies at 3° from a and the last at 29° from a, 31° apart. In between, the strongest absorption falls back to 0.00 per μm, at 3.39 eV.", "Up to 10 eV, the mean ε₂, smoothed by 0.1 eV, has a peak of 6.4 at 8.2 eV.", "Sunlight (AM1.5G) offers 3.9 mA/cm² above the band gap of 2.71 eV, of which a film 500 nm thick on a mirror, with no reflection at its front, absorbs 1.7. With only the radiative loss of a perfect absorber with that gap, a film's efficiency would be 3.7%. That is as uncertain as the absorption near the edge.", "The shift exceeds the gap that it corrects, so the strength of the absorption near the edge is uncertain. Where that absorption is strong, the index is uncertain too, even at long wavelengths. In a magnet one shift for all transitions is crude, and those within an ion's own shell, which colour many such crystals, are missing. Its magnetic order, with its orbitals, has less symmetry than the given structure, and so adds to any difference between polarisations. Domains, or warmth, would average that part out. With uranium, spin–orbit coupling could lower the edge by anything from almost nothing to about 1.2 eV, and no value from this spectrum is corrected for that. If p, d or f levels of uranium form a band edge, spin–orbit coupling mixes them, which can brighten a weak or forbidden transition, though not one that parity forbids, and can shrink the spread between polarisations. r²SCAN+rVV10 misplaces the f levels of uranium, so the transitions from or to them are unreliable.", "A weaker band lies below the main absorption, and the onset at 1 per μm may be either's.", "The remaining notes are on the crystal's structure and ground state.", "The ground state's band edges weren't searched for again with spin–orbit coupling, so its gap with that may be too wide."]}, "run_times": {"this_property": ["HSE06 single point with band energies, 2 runs (36 atoms, 6 k-points, bands at 6 k-points, spin-polarised): 42 to 91 min each on 32 vCPUs (Intel Xeon).", "PBEsol+U single point, with its SCF unconverged, 2 runs (36 atoms, 4 k-points, spin-polarised): 3.2 to 6.7 min each on 4 vCPUs (AMD EPYC).", "PBEsol+U single point (36 atoms, 4 k-points, spin-polarised): 6.4 min on 16 vCPUs (AMD EPYC).", "PBEsol+U search for the lowest filling of the orbitals, with its SCF unconverged (36 atoms, 4 k-points, spin-polarised, light settings): 2.5 min on 4 vCPUs (AMD EPYC).", "r²SCAN+rVV10 single point with independent-particle optics, with its SCF unconverged, 4 runs (36 atoms, 48 k-points, spin-polarised): from 9.5 min (1 k-point for the optics, 104 empty bands) to 36 min (232 empty bands) on 16 vCPUs (AMD EPYC), summing to 89 min.", "r²SCAN+rVV10 single point with independent-particle optics, 2 runs (36 atoms, 48 k-points, spin-polarised): 30 min (1 k-point for the optics, 104 empty bands) and 2.6 h (232 empty bands, k·p interpolation between the k-points) on 32 vCPUs (Intel Xeon).", "Together these used 197 vCPU-hours."]}}